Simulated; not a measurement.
{"formula": "Ni4Ga3Al", "space_group": "P4/mmm", "property": "Bader charges", "method": {"name": "r²SCAN, with Bader's analysis of the density", "program": "our DFT code", "known_error": "In our tests on over 100 crystals, our DFT code's and VASP's mean charges of an element differed by 0.01 e in the median, and by about 0.3 e at most, in perchlorates, where our DFT code's match a calculation with all the electrons."}, "notes": ["Sites are numbered by element in the order of the structure's list, and are given only where an element's atoms differ by 0.05 e or more.", "A Bader charge is not an oxidation state: in a salt it's usually smaller, and in an alloy it also counts how the atoms share the space.", "Our own script averages the atoms' charges, and gives any maximum of the density on a bond between two like atoms of a non-metal or metalloid to those atoms.", "Electrons between the atoms, as in an electride, count as an atom's unless the density has a maximum there."], "structure": {"cell": {"a": 2.878, "c": 11.462}, "sites": [["Ni", "2g", 0, 0, 0.1254], ["Ni", "2g", 0, 0, 0.3759], ["Ga", "1c", 0.5, 0.5, 0], ["Ga", "2h", 0.5, 0.5, 0.2513], ["Al", "1d", 0.5, 0.5, 0.5]], "relaxed_in": "r²SCAN", "starting_structure": "a calculated one from the Alexandria database"}, "values": {"mean_charges_e": {"Ni": -0.72, "Ga": 0.32, "Al": 1.9}, "charges_of_unlike_sites_e": {"Ni1": -0.35, "Ni2": -1.08}, "mean_basin_volumes_Å3": {"Ni": 13.4, "Ga": 11.9, "Al": 5.7}}, "ground_state": {"method": "r²SCAN", "program": "our DFT code", "energy_above_hull_meV_per_atom": 28, "magnetic_order": "none"}, "notes_on_the_results": {"notes": ["The remaining notes are on the crystal's structure and ground state.", "Another structure of this formula, one from OQMD in space group R3, lies 15 meV per atom below the crystal."]}, "run_times": {"this_property": ["Our DFT code, r²SCAN single point with Bader charges (8 atoms, 864 k-points): 24 s on 4 vCPUs (AMD EPYC)."]}}